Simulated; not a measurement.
{"formula": "ZrCuGeSb", "space_group": "P4/nmm", "property": "relaxed structure and formation energy", "method": {"name": "r²SCAN", "program": "dft", "known_error": "On compounds other than oxides and halides in our tests, it missed measured formation enthalpies by 0.06 eV per atom and volumes by 1.6% on average. Its competing phases and elements may have used any of our builds. Put on one zero, their energies agreed within 0.13 meV per atom in nine of ten, but about one magnetic run in fifty ended in another state."}, "notes": ["A learned potential took the relaxation's first steps, and DFT finished it. No distortion of lower symmetry was looked for, except any that an order of spins or orbitals brings, so the crystal may be unstable against one.", "The values with spin–orbit coupling rest on a further run, with no atom moved. All the others leave it out.", "The hull is built from a list of measured and predicted phases of these elements, in the same method. Most of those were relaxed by a learned potential and then loosely by DFT, which in a few left the potential's cell as it was.", "In our tests the cohesive energies of 22 transition metals missed by 0.4 eV per atom on average, and a compound carries its elements' errors in proportion.", "The states at the Fermi level are averaged over about 0.1 eV.", "Our list of phases has no other structure of this formula, so none was compared."], "values": {"formation_energy_eV_per_atom": -0.456, "energy_above_hull_meV_per_atom": 41, "cohesive_energy_eV_per_atom": 4.46, "band_gap_eV": 0.0, "states_at_fermi_level_per_eV_per_atom": 0.15, "unenhanced_sommerfeld_coefficient_mJ_per_K2_per_mol_of_atoms": 0.34, "density_g_per_cm3": 7.71, "volume_Å3_per_atom": 18.8, "magnetic_order": "none", "formation_energy_with_spin_orbit_eV_per_atom": -0.456, "band_gap_with_spin_orbit_eV": 0.0, "states_at_fermi_level_with_spin_orbit_per_eV_per_atom": 0.15, "dimensions_of_bonding": 3, "is_polar": false, "nearest_neighbours_Å": {"Cu–Sb": 2.64, "Ge–Ge": 2.74, "Zr–Ge": 2.89}, "neighbours": {"Zr": "4 Ge at 2.89 Å and 4 Sb at 2.94 Å", "Cu": "4 Sb at 2.64 Å and 4 Cu at 2.74 Å", "Ge": "4 Ge at 2.74 Å and 4 Zr at 2.89 Å", "Sb": "4 Cu at 2.64 Å and 4 Zr at 2.94 Å"}, "shortest_distances_of_other_pairs_Å": {"Zr–Cu": 3.47, "Ge–Sb": 3.76, "Zr–Zr": 3.87, "Sb–Sb": 3.87}, "lowest_mixture_of_other_formulas": [{"formula": "Zr4Ge3Sb5", "space_group": "Pmm2", "share_of_atoms": 0.6, "formation_energy_eV_per_atom": -0.658, "structure_is_from": "our own calculations"}, {"formula": "ZrCuGe2", "space_group": "P4/nmm", "share_of_atoms": 0.2, "formation_energy_eV_per_atom": -0.508, "structure_is_from": "the Materials Project"}, {"formula": "Cu", "share_of_atoms": 0.2}], "energy_above_that_mixture_meV_per_atom": 41}, "structure": {"origin_choice": 2, "cell": {"a": 3.869, "c": 10.045}, "sites": [["Zr", "2c", 0.25, 0.25, 0.2863], ["Cu", "2a", 0.75, 0.25, 0], ["Ge", "2b", 0.75, 0.25, 0.5], ["Sb", "2c", 0.25, 0.25, 0.8208]], "relaxed_in": "r²SCAN", "before_relaxation": {"source": "a calculated one from the Alexandria database", "space_group": "P4/nmm", "origin_choice": 2, "cell": {"a": 3.911, "c": 9.958}, "sites": [["Zr", "2c", 0.25, 0.25, 0.2831], ["Cu", "2a", 0.75, 0.25, 0], ["Ge", "2b", 0.75, 0.25, 0.5], ["Sb", "2c", 0.25, 0.25, 0.8177]]}}, "notes_on_the_results": {"notes": ["The formation energy is relative to ω-Zr (lower in r²SCAN than its usual form), fcc Cu, diamond Ge and rhombohedral Sb.", "No lower state came from starting with parallel spins.", "It has no gap, as the valence and conduction bands overlap, by at least 0.53 eV.", "With spin–orbit coupling it has no gap, as the valence and conduction bands overlap by at least 0.46 eV. Without it there is none, as they overlap by at least 0.53 eV. The two overlaps come from different k-points, so a change in them needn't all be the coupling's."]}, "run_times": {"relaxation_and_ground_state": ["The learned potential PET-MAD, first guess at the structure, which DFT may not use (8 atoms): 10 s on 4 vCPUs (Intel Xeon).", "r²SCAN single point, 5 runs (8 atoms): from 9 s (64 k-points, spin-polarised) to 16 s (588 k-points) on 4 vCPUs (AMD EPYC), summing to 62 s.", "r²SCAN relaxation (8 atoms, 256 k-points, 6 steps): 14 s on 4 vCPUs (AMD EPYC).", "r²SCAN single point with band energies, 3 runs (8 atoms, 294 k-points): from 13 s (bands at 37 k-points) to 17 s (bands at 156 k-points) on 4 vCPUs (AMD EPYC), summing to 44 s.", "r²SCAN single point with band energies (8 atoms, 294 k-points, bands at 436 k-points): 13 s on 16 vCPUs (AMD EPYC).", "r²SCAN single point with density of states (8 atoms, 128 k-points, 1,024-point k-mesh for the density of states): 17 s on 4 vCPUs (AMD EPYC).", "r²SCAN+SOC single point with density of states (8 atoms, 128 k-points, 1,024-point k-mesh for the density of states): 18 s on 16 vCPUs (AMD EPYC).", "r²SCAN+SOC single point with band energies (8 atoms, 128 k-points, bands at 13 k-points): 10 s on 16 vCPUs (AMD EPYC).", "Together these used 21 vCPU-minutes."]}}